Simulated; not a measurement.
{"formula": "Sr10Cu5W4MoO30", "space_group": "I4/m", "property": "relaxed structure and formation energy", "method": {"name": "r²SCAN", "program": "dft", "known_error": "On oxides and halides in our tests, it missed measured formation enthalpies by 0.07 eV per atom and volumes by 1% on average. Its competing phases and elements may have used any of our builds. Put on one zero, their energies agreed within 0.13 meV per atom in nine of ten, but about one magnetic run in fifty ended in another state."}, "notes": ["A learned potential took the relaxation's first steps, and DFT finished it. No distortion of lower symmetry was looked for, except any that an order of spins or orbitals brings, so the crystal may be unstable against one.", "The values with spin–orbit coupling rest on a further run, with no atom moved and the spins started along c. All the others leave it out.", "The hull is built from a list of measured and predicted phases of these elements, in the same method. Most of those were relaxed by a learned potential and then loosely by DFT, which in a few left the potential's cell as it was.", "In our tests the cohesive energies of 22 transition metals missed by 0.4 eV per atom on average, and a compound carries its elements' errors in proportion.", "A label such as Sr1 counts that element's sites, in the structure's order.", "Our list of phases has no other structure of this formula, so none was compared.", "The relaxed crystal is itself among the listed phases, one from the Materials Project.", "r²SCAN can choose the wrong magnetic order, or give one to a crystal that really has none."], "caution": "Some of these results are doubtful; see the notes after them.", "structure": {"cell": {"a": 5.39, "c": 42.674}, "sites": [["Sr", "4d", 0, 0.5, 0.25], ["Sr", "8g", 0, 0.5, 0.0497], ["Sr", "8g", 0, 0.5, 0.1499], ["Cu", "2a", 0, 0, 0], ["Cu", "4e", 0, 0, 0.1999], ["Cu", "4e", 0, 0, 0.4003], ["W", "4e", 0, 0, 0.0998], ["W", "4e", 0, 0, 0.3001], ["Mo", "2b", 0, 0, 0.5], ["O", "4e", 0, 0, 0.0548], ["O", "4e", 0, 0, 0.1448], ["O", "4e", 0, 0, 0.2551], ["O", "4e", 0, 0, 0.3451], ["O", "4e", 0, 0, 0.4551], ["O", "8h", 0.2072, 0.2987, 0], ["O", "16i", 0.1998, 0.706, 0.0998], ["O", "16i", 0.1999, 0.7061, 0.3001]], "relaxed_in": "r²SCAN", "before_relaxation": {"source": "a calculated one from the Materials Project", "space_group": "I4/m", "cell": {"a": 5.513, "c": 42.511}, "sites": [["Sr", "4d", 0, 0.5, 0.25], ["Sr", "8g", 0, 0.5, 0.0497], ["Sr", "8g", 0, 0.5, 0.15], ["Cu", "2a", 0, 0, 0], ["Cu", "4e", 0, 0, 0.2], ["Cu", "4e", 0, 0, 0.4001], ["W", "4e", 0, 0, 0.1], ["W", "4e", 0, 0, 0.3], ["Mo", "2b", 0, 0, 0.5], ["O", "4e", 0, 0, 0.054], ["O", "4e", 0, 0, 0.1459], ["O", "4e", 0, 0, 0.254], ["O", "4e", 0, 0, 0.346], ["O", "4e", 0, 0, 0.4541], ["O", "8h", 0.2097, 0.2978, 0], ["O", "16i", 0.202, 0.7092, 0.1], ["O", "16i", 0.2021, 0.7092, 0.3]]}}, "values": {"formation_energy_eV_per_atom": -2.484, "energy_above_hull_meV_per_atom": 28, "cohesive_energy_eV_per_atom": 5.69, "band_gap_eV": 0.9, "density_g_per_cm3": 6.71, "volume_Å3_per_atom": 12.4, "magnetic_order": "antiferromagnetic", "kind_of_order_is_decided_in_this_method": true, "net_moment_μB_per_formula_unit": 0.0, "formation_energy_with_spin_orbit_eV_per_atom": -2.48, "band_gap_with_spin_orbit_eV": 0.89, "dimensions_of_bonding": 3, "is_polar": false, "nearest_neighbours_Å": {"Mo–O": 1.92, "W–O": 1.92, "Cu–O": 1.96, "Sr–O": 2.63}, "neighbours": {"Sr1, Sr2 and Sr3": "12 O (8 at 2.63 to 2.70 and 4 at 3.09 to 3.12 Å) [distorted SrO₁₂ cuboctahedron]", "Cu1, Cu2 and Cu3": "6 O (4 at 1.96 and 2 at 2.34 to 2.36 Å) [CuO₆ octahedron, uneven bonds]", "W1 and W2": "6 O at 1.92 Å [WO₆ octahedron]", "Mo": "6 O at 1.92 Å [MoO₆ octahedron]", "O1, O2, O3 and O4": "1 W at 1.92 Å, 1 Cu at 2.34 to 2.36 Å (W–O–Cu 180°) and 4 Sr at 2.70 Å", "O5": "1 Mo at 1.92 Å, 1 Cu at 2.34 Å (Mo–O–Cu 180°) and 4 Sr at 2.70 Å", "O6": "1 Mo at 1.92 Å, 1 Cu at 1.96 Å (Mo–O–Cu 159°) and 4 Sr (2 at 2.63 and 2 at 3.09 Å)", "O7 and O8": "1 W at 1.92 Å, 1 Cu at 1.96 Å (W–O–Cu 159°) and 4 Sr (2 at 2.64 and 2 at 3.11 to 3.12 Å)"}, "shortest_distances_of_other_pairs_Å": {"Sr–Cu": 3.43, "Sr–Mo": 3.43, "Sr–W": 3.44, "Sr–Sr": 3.81, "Cu–W": 3.81, "Cu–Mo": 3.81}, "lowest_mixture_of_other_formulas": [{"formula": "Sr2WO5", "space_group": "C2/m", "share_of_atoms": 0.64, "formation_energy_eV_per_atom": -2.97, "structure_is_from": "our own calculations"}, {"formula": "CuO", "space_group": "C2/c", "share_of_atoms": 0.16, "formation_energy_eV_per_atom": -0.771, "structure_is_from": "the Materials Project"}, {"formula": "SrMoO4", "space_group": "I4_1/a", "share_of_atoms": 0.12, "formation_energy_eV_per_atom": -2.772, "structure_is_from": "the Materials Project"}, {"formula": "SrCuO2", "space_group": "Cmcm", "share_of_atoms": 0.08, "formation_energy_eV_per_atom": -1.941, "structure_is_from": "the Materials Project"}], "energy_above_that_mixture_meV_per_atom": 28}, "notes_on_the_results": {"notes": ["Through their 12 O, Sr1 and Sr3 each share faces with 6 Sr, 4 Cu and 4 W, and corners with 12 Sr. Through its 12 O, Sr2 shares faces with 6 Sr, 4 Cu, 2 W and 2 Mo, and corners with 12 Sr. Through its 6 O, Cu1 shares faces with 8 Sr, and corners with 2 W and 4 Mo. Through its 6 O, Cu2 shares faces with 8 Sr, and corners with 6 W. Through its 6 O, Cu3 shares faces with 8 Sr, and corners with 5 W and 1 Mo. Through its 6 O, each W shares faces with 8 Sr, and corners with 6 Cu. Through its 6 O, Mo shares faces with 8 Sr, and corners with 6 Cu.", "The formation energy is relative to fcc Sr (ferromagnetic in r²SCAN, unlike the real metal; the moments lower that metal by about 8 meV per Sr atom), fcc Cu, bcc W, bcc Mo and O₂ molecules.", "Whether the band gap is direct is left open, since the calculated cell, of 100 atoms, is nearly 10 copies of a smaller one, whose bands it folds together.", "Without a U, the gap in r²SCAN of a compound with moments on an open d shell can be several times too narrow."]}, "run_times": {"relaxation_and_ground_state": ["The learned potential PET-MAD, first guess at the structure, which DFT may not use (50 atoms): 18 s on 4 vCPUs (AMD EPYC).", "r²SCAN single point, 22 runs: from 9 s (50 atoms, 49 k-points, light settings) to 6.4 min (100 atoms, 100 k-points, spin-polarised) on 16 vCPUs, summing to 26 min.", "r²SCAN single point (100 atoms, 100 k-points, spin-polarised): 10 min on 32 vCPUs (Intel Xeon).", "r²SCAN relaxation (50 atoms, 49 k-points, spin-polarised, 5 steps): 23 s on 16 vCPUs (AMD EPYC).", "r²SCAN single point with band energies, 3 runs (100 atoms, 100 k-points, spin-polarised): from 9.9 min (bands at 15 k-points) to 17 min (bands at 59 k-points) on 32 vCPUs (Intel Xeon), summing to 38 min.", "r²SCAN single point with band energies (100 atoms, 10 k-points, bands at 14 k-points, spin-polarised): 3.6 min on 16 vCPUs (Intel Xeon).", "r²SCAN+SOC single point with band energies (100 atoms, 10 k-points, bands at 14 k-points): 10 min on 16 vCPUs (Intel Xeon).", "Together these used 37 vCPU-hours."]}}